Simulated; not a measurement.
{"title": "Diffusion of Ga through β-W, by vacancies", "series": ["Ga in elemental metals, on the host's site", "Guests in β-W, on the host's site"], "method": "Plane-wave PAW DFT in our DFT code, in a neutral periodic cell of the ideal crystal, of fixed size, at 0 K, with no zero-point energy or spin–orbit coupling. The learned potential PET-OMat-S 1.0 proposed starting structures, and gives none of the values. r²SCAN relaxed them with quicker settings: a 2×2×2 k-mesh, a smearing of 0.2 eV, coarser grids, larger cores for a host's late metals, and plane waves that fade out around 390 eV. r²SCAN's energies are single points at those structures, on a 5×5×5 mesh (interpolated from a coarser one) with that cutoff at 390 eV and a search for lower electronic and magnetic states, and are extrapolated from a smearing of 0.1 eV to none. PBEsol, RPBE and optB86b-vdW gave single points on the coarse mesh, with spin only where r²SCAN has moments and with those structures stretched to each one's own lattice, and take r²SCAN's correction for the mesh.", "search": "The potential found 16 forms and tried 57 paths between them. r²SCAN then made 21 relaxations, screened the saddles that could matter by single points, and made 10 climbing-image elastic bands, from bent starts. No saddle's vibrations were calculated. The search allows one vacancy, within 5.1 Å of the guest, and at most one host atom on a wrong site, so it leaves out clusters of vacancies. This is diffusion through the perfect lattice, while in a real film grain boundaries are often much faster.", "definitions": "The migration barrier is the highest saddle of the lowest path found on which the guest can travel without end, over the defect's lowest form. The pair has to travel as a whole, so the vacancy must also get round the guest, or leave it and come back. A binding energy is positive where the two attract. The activation energies are the highest saddle over the lone guest on its site, with and without the cost of making the vacancy, and hold at low temperature while few guests are paired. But where a vacancy costs less than the binding energy, most guests on these sites are paired in equilibrium, so the one with equilibrium vacancies counts from the pair, and equals the migration barrier. Clusters aren't allowed for. A guest that prefers another sort of site has to pay that difference too. A removed host atom joins the host. A relaxation volume is by how much the defect would swell a free crystal, and directions are on the conventional cell's three axes.", "known_errors": "Against measurements, the main method's activation energies were 7% off on average (0.23 eV, and at worst 32% too low, for Pt in Pt) for self-diffusion in 9 metals, and 6% off on average (0.22 eV, and at worst 17% too high, for Al in Zr) for 14 solutes in Ni, W, Ti and Zr. Differences between guests in one host were off by 0.28 eV, which is 74% of their mean size, and 10 of the 11 over 0.3 eV had the right sign. That misses our mark for the differences. The barrier wasn't checked apart from the other terms. In tests, a final mesh 1.6 times as dense moved 9 barriers by 0.01 eV on average (0.4% of their size, and 0.03 eV at most), and 21 vacancies' formation energies by 0.03 eV on average (1.4% of their size, and 0.13 eV at most). Cells of twice the size moved 14 barriers by 0.09 eV on average (3.0% of their size, and 0.39 eV at most), and 12 vacancies' formation energies by 0.07 eV on average (2.3% of their size, and 0.29 eV at most). VASP in our DFT code's place moved 7 barriers by 0.01 eV on average (0.3% of their size, and 0.02 eV at most), and 4 vacancies' formation energies by 0.01 eV on average (0.3% of their size, and 0.02 eV at most). The search can miss a lower path or form. Of 53 routes that a test searched again, twice as hard and with other potentials, 4 ended with a saddle or a resting form over 0.1 eV lower, and 2 with one that much higher, by up to 23% of the barrier. Binding energies are less sure in proportion. The denser mesh moved 7 of them by 0.03 eV on average (9% of their size, and 0.06 eV at most), and the larger cells moved 10 by 0.04 eV (10%, and 0.14 eV at most).", "host": {"name": "β-W", "structure": "A15 (the β phase)", "space_group": "Pm-3n (223)", "r²SCAN lattice constants, Å": [5.054, 5.054, 5.054], "r²SCAN bulk modulus, GPa": 314, "supercell": "128 sites, at least 14.29 Å from their images"}, "values": {"migration barrier, eV": {"r²SCAN": 3.07, "PBEsol": 2.86, "RPBE": 2.81, "optB86b-vdW": 2.78}, "vacancy's formation energy, eV": {"r²SCAN": 3.76, "PBEsol": 3.75, "RPBE": 3.47, "optB86b-vdW": 3.61}, "activation energy with equilibrium vacancies, eV": {"r²SCAN": 6.53, "PBEsol": 6.35, "RPBE": 5.99, "optB86b-vdW": 6.12}, "binding energy of the lowest pair, eV": {"r²SCAN": 0.3, "PBEsol": 0.27, "RPBE": 0.29, "optB86b-vdW": 0.27}, "activation energy at a fixed concentration of vacancies, eV": {"r²SCAN": 2.76, "PBEsol": 2.6, "RPBE": 2.52, "optB86b-vdW": 2.51}, "the path's highest hop that moves the guest": {"in which": "the guest moves 3.13 Å", "its top over the lowest pair, eV": {"r²SCAN": 2.01, "PBEsol": 1.99, "RPBE": 1.8, "optB86b-vdW": 1.86}}, "directions": "That barrier is for travel in all three dimensions.", "agreement": "r²SCAN, PBEsol, RPBE and optB86b-vdW put the migration barrier from 2.78 to 3.07 eV, a spread of 9% of r²SCAN's value."}, "rates": {"about": "Each is log₁₀ of a rate in s⁻¹, as ν exp(−E/kT) with that functional's energy. ν is 2.9 THz, the frequency in a sine-shaped well of the limiting hop's r²SCAN height, length and mass. That leaves out the entropy and the number of equivalent hops, which can add two or more decades, and an error of 0.1 eV is 0.75 decades at 400 °C.", "one pair's passages over the highest saddle": {"100 °C": {"r²SCAN": -28.9, "PBEsol": -26.2, "RPBE": -25.5, "optB86b-vdW": -25.1}, "400 °C": {"r²SCAN": -10.5, "PBEsol": -9.0, "RPBE": -8.6, "optB86b-vdW": -8.4}, "800 °C": {"r²SCAN": -1.9, "PBEsol": -1.0, "RPBE": -0.7, "optB86b-vdW": -0.6}}, "one guest atom's, with equilibrium vacancies": {"100 °C": {"r²SCAN": -75.7, "PBEsol": -73.3, "RPBE": -68.5, "optB86b-vdW": -70.1}, "400 °C": {"r²SCAN": -36.4, "PBEsol": -35.1, "RPBE": -32.4, "optB86b-vdW": -33.3}, "800 °C": {"r²SCAN": -18.2, "PBEsol": -17.3, "RPBE": -15.7, "optB86b-vdW": -16.3}}}, "the lowest form, in r²SCAN": {"form": "The guest is on a site of W, 0.05 Å from its centre. Empty site: W (2.8 Å from the guest).", "guest's nearest atoms' distances, Å": {"W": [2.75, 2.79, 2.79, 2.81, 2.81, 2.82, 2.82, 2.83, 2.83, 2.83, 2.86]}, "guest's Bader charge, e": -0.35, "guest's Bader volume, Å³": 15.1, "guest's moment, μB": 0.0, "relaxation volume, Å³": -8.7, "atoms around the guest (x y z from it, Å)": "W -1.16 0.00 2.50; W 2.48 1.28 -0.02; W 2.48 -1.28 -0.02; W -0.04 -2.49 -1.31; W -0.04 2.49 -1.31; W -0.05 2.54 1.23; W -0.05 -2.54 1.23; W -2.53 1.28 -0.04; W -2.53 -1.28 -0.04; W 1.23 0.00 -2.55; W -1.30 0.00 -2.54"}, "the highest saddle, in r²SCAN": {"on a hop in which": "an atom of W moves 2.74 Å", "that atom's nearest atoms' distances, Å": {"W": [2.5, 2.6, 2.71, 2.83, 3.04, 3.05], "Ga": [2.76]}, "guest's nearest atoms' distances, Å": {"W": [2.54, 2.55, 2.64, 2.75, 2.76, 2.83, 2.85, 2.89, 2.92, 3.04, 3.12]}, "guest's Bader charge, e": -0.17, "guest's Bader volume, Å³": 13.5, "guest's moment, μB": 0.0, "relaxation volume, Å³": -7.8, "atoms around the guest (x y z from it, Å)": "W -2.51 0.14 -0.35; W 2.53 0.09 -0.29; W -1.30 0.11 2.30; W 1.27 -2.43 -0.26; W 0.06 0.89 -2.61; W 1.21 2.54 -0.33; W 1.25 -1.17 2.28; W -1.26 -2.40 1.01; W 1.25 1.38 2.26; W -1.25 -2.31 -1.53; W -1.28 2.64 1.04; W 1.38 -1.22 -2.83; W -1.39 2.74 -1.49"}, "path": {"about": "Energies here are r²SCAN's with the quicker settings, over form A, which is the lowest with the final ones. These hops can be repeated without end, and each round advances the guest by 3.57 Å along [1 -1 0] on average.", "forms": {"A": {"energy, eV": 0.0, "form": "The guest is on a site of W, 0.05 Å from its centre. Empty site: W (2.8 Å from the guest)."}, "B": {"energy, eV": 0.99, "form": "The guest is on a site of W, 0.22 Å from its centre. Empty site: W (2.6 Å from the guest)."}, "C": {"energy, eV": 0.64, "form": "The guest is on a site of W, 0.03 Å from its centre. Empty site: W (3.1 Å from the guest)."}}, "hops": [{"from": "A", "to": "B", "in which": "the guest moves 2.57 Å", "top, eV": 1.28}, {"from": "B", "to": "C", "in which": "an atom of W moves 2.74 Å", "top, eV": 3.07}, {"from": "C", "to": "C", "in which": "the guest moves 3.13 Å", "top, eV": 2.04}, {"from": "C", "to": "B", "in which": "an atom of W moves 2.74 Å", "top, eV": 3.07}, {"from": "B", "to": "A", "in which": "the guest moves 2.57 Å", "top, eV": 1.28}, {"from": "A", "to": "A", "in which": "an atom of W moves 2.24 Å", "top, eV": 1.65}]}, "run_times": ["r²SCAN relaxation of the perfect supercell, in our DFT code (128 atoms): 149 s on 16 vCPUs (AMD EPYC).", "r²SCAN single points at the full cutoff, on the fine mesh with a search for lower electronic states, and on the coarse mesh, in our DFT code, 2 runs (127 to 128 atoms): 1,585 to 1,845 s each on 16 vCPUs (AMD EPYC).", "single points in PBEsol, RPBE, optB86b-vdW, in our DFT code, 2 runs (127 to 128 atoms): 244 to 515 s each on 8 vCPUs (AMD EPYC, Intel Xeon).", "relaxations of a reference crystal or molecule in each functional, in our DFT code, 6 runs (1 to 8 atoms): 4 to 217 s each on 8 vCPUs (AMD EPYC, Intel Xeon).", "a search for forms and paths with the learned potential PET-OMat-S 1.0, which only proposes structures (127 atoms): 346 s on 8 vCPUs (AMD EPYC).", "a stretch of the search for the lowest path, which is many r²SCAN relaxations and elastic bands, in our DFT code (127 atoms): 315 s on one H100.", "r²SCAN single points at the full cutoff, on the fine mesh with a search for lower electronic states, and on the coarse mesh, in our DFT code, 7 runs (127 to 128 atoms): 41 to 51 s each on one H100.", "single points in PBEsol, RPBE, optB86b-vdW, in our DFT code, 2 runs (127 to 128 atoms): 11 to 50 s each on one H100.", "a search for single sites' forms with the learned potential PET-OMat-S 1.0, which only proposes structures, 2 runs (127 to 128 atoms): 80 to 519 s each on 4 vCPUs (AMD EPYC).", "r²SCAN relaxations of one site, in our DFT code, 2 runs (127 to 128 atoms): 541 to 580 s each on 8 vCPUs (AMD EPYC 9755, Intel Xeon)."]}